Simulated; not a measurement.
{"formula": "Na3PaF8", "space_group": "I4/mmm", "property": "spin–orbit splittings at the band edges", "method": {"name": "r²SCAN with spin–orbit coupling", "program": "dft", "known_error": "In our tests on 11 semiconductors with no atom heavier than tellurium, r²SCAN's split-off energies were typically 5% under the measured ones (in Carrier and Wei, arXiv:cond-mat/0403409), while its gaps are usually too narrow, and its spin splittings have had only one test against measurement (Sakano et al., arXiv:1205.3005)."}, "notes": ["The bands, and so the gap, were made self-consistent with spin–orbit coupling, with no atom moved.", "The crystal has an inversion, which with time reversal keeps every level twofold, so no band's spins are split.", "Coordinates of k are in the reciprocal axes of the conventional cell.", "The remaining notes are on the crystal's structure and ground state.", "Few compounds of Pa have been made, so a missing competing phase is likelier than usual.", "Where empty 5f levels set the gap, that in r²SCAN can be far narrower than a hybrid functional's, and we haven't tested it against measurement.", "With spin–orbit coupling a gap in r²SCAN is usually too narrow, so it needn't be nearer the real one than the gap without."], "values": {"r²SCAN_gap_without_the_coupling_eV": 4.94, "r²SCAN_gap_with_the_coupling_eV": 4.73, "valence_top_at": "zone-boundary point k = (0, 0, 1)", "conduction_bottom_at": "zone-boundary point k = (0.5, 0, 0.5)", "valence_spin_splitting_meV": 0, "valence_spin_splitting_coefficient_α_eV_Å": 0, "conduction_spin_splitting_meV": 0, "conduction_spin_splitting_coefficient_α_eV_Å": 0}, "structure": {"cell": {"a": 5.423, "c": 10.817}, "sites": [["Na", "2a", 0, 0, 0], ["Na", "4d", 0, 0.5, 0.25], ["Pa", "2b", 0, 0, 0.5], ["F", "16m", 0.2351, 0.2351, 0.3822]], "relaxed_in": "r²SCAN", "starting_structure": "a measured one from the Crystallography Open Database"}, "ground_state": {"method": "r²SCAN", "program": "dft", "energy_above_hull_meV_per_atom": 0, "magnetic_order": "none"}, "notes_on_the_results": {"notes": ["Without the coupling, neither edge is a threefold level that lies clear of the other bands, so no split-off energy is given."]}, "run_times": {"this_property": ["r²SCAN+SOC single point with band energies (12 atoms, 75 k-points, with a search for the band edges over many further k-points): 31 s on 16 vCPUs (AMD EPYC)."]}}